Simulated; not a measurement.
{"material": "Li(110) on HfC(001) (rock salt structure)", "family": "metal films on conducting carbides and nitrides", "design": {"metal": "Li(110)", "substrate": "HfC(001)"}, "interface": "Li(110) on HfC(001) (rock salt structure)", "metal_structure": "bcc", "model": "A clean film on a clean face, at 0 K. It is strained to a common cell with at least six of its atoms to a layer, and never to a smaller one or a multiple of that, even where the two lattices match, so it usually meets the face at many different sites. The work of adhesion is the work to part them, or twice the metal's surface energy if that is less. The contact angle follows from it by the Young–Dupré equation.", "method": "r²SCAN+rVV10 with PAW at 450 eV, in the DFT code. The learned potential PET-MAD searched for the face's reconstruction and the film's placing, and DFT relaxed the lowest that it found, with the ceramic's lower half held and the film's outer layers rigid. There is no dipole correction. Each material's crystal and surface energy, and an insulator's band edges, were calculated once beforehand, and aren't among this design's timed runs.", "check_against_measurements": {"summary": "The work of adhesion was compared with published wetting, mostly read at second hand (Samsonov 1980, Xiao 1996, Nicholas 1998, Frage 2002, and others). Nearly all is of liquid drops, whose works were divided by 0.78, the median ratio of the liquids' measured tensions to the calculated surface energies. Only six pairs on these crystals were scored, too few for a verdict. Changes between Ag, Cu, Co and Ni on TiN were 0.89 J/m² off, against 1.68 for predicting none. The one change of substrate was 2.7 J/m² off, against a single doubtful angle for Co on ZrN, so the least change is supported only for a change of metal. On TiN and TiC, Ag, Cu, Co and Sn came out 0.5 to 1.2 J/m² too high. Pairs that reacted in the laboratory or were disputed were left out, though some are allowed here, such as Co on TiC. The angle was not scored, and the height is unchecked. Those six are all on the rock salt structure. Two that were found later, Cu on Mo₂C and Ag on Ti₂SnC, were missed by 0.1 and 0.2 J/m². The second was calculated to wet fully, so its value is just twice silver's surface energy. The other structures are unchecked, as are films of Sb, Bi and compounds.", "properties": {"work of adhesion": {"bar": "missed, with an error in a change of 1.30 J/m² where at most 0.45 was allowed, on 4 independent changes where 8 were needed", "least_change_taken_as_resolved": "1.5 J/m²"}}}, "caution": "Some of these results are doubtful; see the notes after them.", "work_of_adhesion_J_per_m2": 1.1, "work_to_part_J_per_m2": 1.61, "work_to_part_before_sides_relax_J_per_m2": 1.97, "work_to_part_by_PET_MAD_J_per_m2": 1.5, "given_back_as_sides_relax_J_per_m2": {"film": 0.28, "ceramic": 0.08}, "contact_angle_degrees": 0, "metal_surface_energy_J_per_m2": 0.55, "ceramic_surface_energy_mean_of_both_faces_J_per_m2": 2.18, "first_layer_above_highest_ceramic_atom_angstrom": 1.98, "first_layer_to_nearest_ceramic_atom": {"Li–C": {"least_angstrom": 2.11, "mean_angstrom": 2.21, "film_atoms": 12, "film_atoms_near_the_least": 12, "near_means_within_angstrom": 0.35}, "Li–Hf": {"least_angstrom": 2.8, "mean_angstrom": 2.99, "film_atoms": 12, "film_atoms_near_the_least": 10, "near_means_within_angstrom": 0.35}}, "in_the_top_angstrom_of_a_cell_of_the_bare_face": "1 C and 1 Hf", "area_angstrom2": 107.2, "film_principal_strains": [0.0349, 0.0115], "angle_as_laid_between_film_shortest_in_plane_bond_and_face_shortest_repeat_degrees": 26.6, "k_mesh": [3, 2, 1], "structure_relaxed_by_PET_MAD": {"cell_angstrom": [[-6.548, 6.548, 0.0], [-9.822, -6.548, 0.0], [0.0, 0.0, 27.588]], "elements": ["C", "C", "C", "C", "C", "C", "C", "C", "C", "C", "Hf", "Hf", "Hf", "Hf", "Hf", "Hf", "Hf", "Hf", "Hf", "Hf", "C", "C", "C", "C", "C", "C", "C", "C", "C", "C", "Hf", "Hf", "Hf", "Hf", "Hf", "Hf", "Hf", "Hf", "Hf", "Hf", "C", "C", "C", "C", "C", "C", "C", "C", "C", "C", "Hf", "Hf", "Hf", "Hf", "Hf", "Hf", "Hf", "Hf", "Hf", "Hf", "C", "C", "C", "C", "C", "C", "C", "C", "C", "C", "Hf", "Hf", "Hf", "Hf", "Hf", "Hf", "Hf", "Hf", "Hf", "Hf", "Li", "Li", "Li", "Li", "Li", "Li", "Li", "Li", "Li", "Li", "Li", "Li", "Li", "Li", "Li", "Li", "Li", "Li", "Li", "Li", "Li", "Li", "Li", "Li", "Li", "Li", "Li", "Li", "Li", "Li", "Li", "Li", "Li", "Li", "Li", "Li", "Li", "Li", "Li", "Li", "Li", "Li", "Li", "Li", "Li", "Li", "Li", "Li"], "positions_angstrom": [[-11.459, 1.636, 5.5], [-8.185, -1.638, 5.5], [-8.185, 1.636, 5.5], [-8.185, 4.911, 5.5], [-4.911, -1.638, 5.5], [-4.911, 1.636, 5.5], [-4.911, 4.911, 5.5], [-1.637, 1.636, 5.5], [-11.459, -1.638, 5.5], [-8.185, -4.912, 5.5], [-13.096, 0.0, 5.581], [-9.822, -3.274, 5.581], [-9.822, 0.0, 5.581], [-9.822, 3.274, 5.581], [-6.548, -3.274, 5.581], [-6.548, 0.0, 5.581], [-6.548, 3.274, 5.581], [-3.274, 0.0, 5.581], [-13.096, -3.274, 5.581], [-9.822, -6.548, 5.581], [-13.096, 0.0, 7.819], [-9.822, -3.274, 7.819], [-9.822, 0.0, 7.819], [-9.822, 3.274, 7.819], [-6.548, -3.274, 7.819], [-6.548, 0.0, 7.819], [-6.548, 3.274, 7.819], [-3.274, 0.0, 7.819], [-3.274, 3.274, 7.819], [0.0, 0.0, 7.819], [-11.459, 1.637, 7.819], [-8.185, -1.637, 7.819], [-8.185, 1.637, 7.819], [-8.185, 4.911, 7.819], [-4.911, -1.637, 7.819], [-4.911, 1.637, 7.819], [-4.911, 4.911, 7.819], [-1.637, 1.637, 7.819], [-11.459, -1.637, 7.819], [-8.185, -4.911, 7.819], [-11.459, 1.632, 10.156], [-8.188, -1.636, 10.147], [-8.189, 1.633, 10.154], [-8.189, 4.912, 10.155], [-4.906, -1.634, 10.151], [-4.905, 1.633, 10.152], [-4.904, 4.913, 10.155], [-1.641, 1.631, 10.152], [-11.46, -1.633, 10.156], [-8.181, -4.917, 10.15], [-13.093, -0.001, 10.106], [-9.82, -3.271, 10.1], [-9.822, 0.005, 10.106], [-9.818, 3.279, 10.108], [-6.547, -3.274, 10.1], [-6.549, 0.002, 10.104], [-6.547, 3.276, 10.101], [-3.272, 0.001, 10.104], [-3.272, 3.274, 10.108], [0.004, 0.002, 10.107], [-13.091, 0.006, 12.596], [-9.82, -3.276, 12.46], [-9.825, 0.001, 12.564], [-9.824, 3.282, 12.506], [-6.55, -3.266, 12.456], [-6.552, 0.001, 12.473], [-6.546, 3.274, 12.461], [-3.276, 0.002, 12.62], [-3.27, 3.268, 12.508], [0.007, 0.001, 12.486], [-11.462, 1.656, 12.328], [-8.171, -1.649, 12.319], [-8.169, 1.635, 12.334], [-8.171, 4.896, 12.332], [-4.923, -1.64, 12.324], [-4.918, 1.65, 12.324], [-14.737, -1.636, 12.332], [-11.444, -4.903, 12.326], [-11.442, -1.647, 12.331], [-8.19, -4.894, 12.325], [-16.784, -0.04, 14.586], [-19.672, 1.204, 14.675], [-19.664, -1.192, 14.66], [-22.91, -3.245, 14.6], [-22.881, 3.333, 14.594], [-22.626, 0.053, 14.588], [-25.469, -0.218, 14.652], [-26.274, -3.318, 14.605], [-26.168, 2.794, 14.606], [-27.966, 0.052, 14.688], [-29.422, -2.764, 14.604], [-30.432, 0.136, 14.69], [-16.299, 0.383, 17.269], [-18.445, 2.466, 17.147], [-19.894, -0.153, 17.337], [-21.154, -2.857, 17.109], [-20.733, 4.751, 17.125], [-22.003, 1.921, 17.086], [-23.479, -0.917, 17.191], [-24.752, -3.581, 17.145], [-24.319, 4.292, 17.012], [-25.512, 1.42, 17.17], [-27.025, -1.388, 17.143], [-29.035, 1.014, 17.257], [-18.082, 0.087, 19.631], [-20.264, 2.27, 19.631], [-21.629, -0.458, 19.631], [-22.993, -3.187, 19.631], [-22.447, 4.453, 19.631], [-23.811, 1.724, 19.631], [-25.176, -1.004, 19.631], [-26.54, -3.732, 19.631], [-25.994, 3.907, 19.631], [-27.358, 1.179, 19.631], [-28.722, -1.55, 19.631], [-30.905, 0.633, 19.631], [-16.308, 0.36, 22.088], [-18.491, 2.543, 22.088], [-19.855, -0.186, 22.088], [-21.219, -2.914, 22.088], [-20.674, 4.726, 22.088], [-22.038, 1.997, 22.088], [-23.402, -0.731, 22.088], [-24.766, -3.46, 22.088], [-24.221, 4.18, 22.088], [-25.585, 1.452, 22.088], [-26.949, -1.277, 22.088], [-29.132, 0.906, 22.088]]}, "structure_relaxed_by_DFT": {"cell_angstrom": [[-6.548, 6.548, 0.0], [-9.822, -6.548, 0.0], [0.0, 0.0, 27.588]], "elements": ["C", "C", "C", "C", "C", "C", "C", "C", "C", "C", "Hf", "Hf", "Hf", "Hf", "Hf", "Hf", "Hf", "Hf", "Hf", "Hf", "C", "C", "C", "C", "C", "C", "C", "C", "C", "C", "Hf", "Hf", "Hf", "Hf", "Hf", "Hf", "Hf", "Hf", "Hf", "Hf", "C", "C", "C", "C", "C", "C", "C", "C", "C", "C", "Hf", "Hf", "Hf", "Hf", "Hf", "Hf", "Hf", "Hf", "Hf", "Hf", "C", "C", "C", "C", "C", "C", "C", "C", "C", "C", "Hf", "Hf", "Hf", "Hf", "Hf", "Hf", "Hf", "Hf", "Hf", "Hf", "Li", "Li", "Li", "Li", "Li", "Li", "Li", "Li", "Li", "Li", "Li", "Li", "Li", "Li", "Li", "Li", "Li", "Li", "Li", "Li", "Li", "Li", "Li", "Li", "Li", "Li", "Li", "Li", "Li", "Li", "Li", "Li", "Li", "Li", "Li", "Li", "Li", "Li", "Li", "Li", "Li", "Li", "Li", "Li", "Li", "Li", "Li", "Li"], "positions_angstrom": [[-11.459, 1.636, 5.5], [-8.185, -1.638, 5.5], [-8.185, 1.636, 5.5], [-8.185, 4.911, 5.5], [-4.911, -1.638, 5.5], [-4.911, 1.636, 5.5], [-4.911, 4.911, 5.5], [-1.637, 1.636, 5.5], [-11.459, -1.638, 5.5], [-8.185, -4.912, 5.5], [-13.096, 0.0, 5.581], [-9.822, -3.274, 5.581], [-9.822, 0.0, 5.581], [-9.822, 3.274, 5.581], [-6.548, -3.274, 5.581], [-6.548, 0.0, 5.581], [-6.548, 3.274, 5.581], [-3.274, 0.0, 5.581], [-13.096, -3.274, 5.581], [-9.822, -6.548, 5.581], [-13.096, 0.0, 7.819], [-9.822, -3.274, 7.819], [-9.822, 0.0, 7.819], [-9.822, 3.274, 7.819], [-6.548, -3.274, 7.819], [-6.548, 0.0, 7.819], [-6.548, 3.274, 7.819], [-3.274, 0.0, 7.819], [-3.274, 3.274, 7.819], [0.0, 0.0, 7.819], [-11.459, 1.637, 7.819], [-8.185, -1.637, 7.819], [-8.185, 1.637, 7.819], [-8.185, 4.911, 7.819], [-4.911, -1.637, 7.819], [-4.911, 1.637, 7.819], [-4.911, 4.911, 7.819], [-1.637, 1.637, 7.819], [-11.459, -1.637, 7.819], [-8.185, -4.911, 7.819], [-11.459, 1.633, 10.15], [-8.189, -1.634, 10.142], [-8.191, 1.635, 10.149], [-8.189, 4.912, 10.147], [-4.906, -1.633, 10.144], [-4.906, 1.635, 10.146], [-4.903, 4.915, 10.152], [-1.641, 1.632, 10.146], [-11.461, -1.633, 10.152], [-8.18, -4.917, 10.145], [-13.095, -0.002, 10.097], [-9.821, -3.273, 10.097], [-9.823, 0.002, 10.1], [-9.821, 3.276, 10.1], [-6.55, -3.276, 10.097], [-6.55, 0.001, 10.099], [-6.548, 3.274, 10.1], [-3.274, -0.0, 10.095], [-3.275, 3.273, 10.102], [0.003, -0.001, 10.102], [-13.085, 0.003, 12.625], [-9.818, -3.282, 12.448], [-9.834, 0.0, 12.566], [-9.826, 3.289, 12.51], [-6.553, -3.262, 12.445], [-6.558, 0.0, 12.462], [-6.547, 3.272, 12.446], [-3.274, -0.002, 12.614], [-3.272, 3.256, 12.502], [0.012, -0.001, 12.475], [-11.467, 1.66, 12.347], [-8.178, -1.651, 12.344], [-8.174, 1.636, 12.357], [-8.173, 4.898, 12.348], [-4.929, -1.638, 12.341], [-4.924, 1.645, 12.347], [-14.741, -1.642, 12.359], [-11.446, -4.911, 12.344], [-11.446, -1.657, 12.352], [-8.191, -4.895, 12.348], [-16.737, -0.047, 14.563], [-19.668, 1.154, 14.646], [-19.658, -1.198, 14.625], [-22.908, -3.265, 14.576], [-22.899, 3.295, 14.553], [-22.681, 0.017, 14.572], [-25.56, -0.172, 14.648], [-26.268, -3.322, 14.573], [-26.195, 2.81, 14.595], [-28.038, 0.019, 14.607], [-29.46, -2.828, 14.59], [-30.425, 0.117, 14.696], [-16.279, 0.415, 17.208], [-18.436, 2.449, 17.081], [-19.89, -0.188, 17.267], [-21.193, -2.841, 17.046], [-20.728, 4.753, 17.06], [-21.974, 1.909, 16.994], [-23.489, -0.864, 17.134], [-24.715, -3.549, 17.045], [-24.271, 4.298, 16.95], [-25.524, 1.462, 17.116], [-27.008, -1.388, 17.087], [-29.018, 1.002, 17.184], [-18.082, 0.086, 19.581], [-20.264, 2.269, 19.581], [-21.629, -0.46, 19.581], [-22.993, -3.188, 19.581], [-22.447, 4.451, 19.581], [-23.811, 1.723, 19.581], [-25.176, -1.005, 19.581], [-26.54, -3.734, 19.581], [-25.994, 3.906, 19.581], [-27.358, 1.177, 19.581], [-28.722, -1.551, 19.581], [-30.905, 0.632, 19.581], [-16.308, 0.359, 22.037], [-18.491, 2.542, 22.037], [-19.855, -0.187, 22.037], [-21.219, -2.915, 22.037], [-20.674, 4.724, 22.037], [-22.038, 1.996, 22.037], [-23.402, -0.733, 22.037], [-24.766, -3.461, 22.037], [-24.221, 4.178, 22.037], [-25.585, 1.45, 22.037], [-26.949, -1.278, 22.037], [-29.132, 0.904, 22.037]]}, "work_of_adhesion_is_capped": "The calculated work to part is larger than the metal's own work of cohesion, so the work of adhesion is the latter. The work to part is the interface's, and a margin of under about 0.1 J/m² doesn't settle which would break first.", "notes_on_the_results": {"warnings": ["The first layer's atoms have moved sideways against one another by 1.1 Å in rms, so that layer has turned or rearranged under the rest of the film, and the results are for that structure. In PET-MAD this placing takes 1.50 J/m² to part, against a median of 1.50 for all 16."]}, "run_times": ["search of a film's placings with PET-MAD (128 atoms): 107 s on 16 vCPUs (AMD EPYC).", "r²SCAN+rVV10 relaxation of a slab, 5 runs (48 to 128 atoms): 24 to 235 s each on 16 vCPUs (AMD EPYC, Intel Xeon)."]}